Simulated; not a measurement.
{"formula": "KDy(SO4)2·H2O", "space_group": "P2_1/c", "property": "relaxed structure and formation energy", "method": {"name": "r²SCAN", "program": "our DFT code", "known_error": "On compounds of trivalent lanthanides with 4f in the core in our tests, it missed measured volumes by 1.5% and five formation enthalpies by 0.1 eV per atom on average. Its competing phases and elements may have used any of our builds. Put on one zero, their energies agreed within 0.13 meV per atom in nine of ten, but about one magnetic run in fifty ended in another state."}, "notes": ["The hull is built from a list of measured and predicted phases of these elements, in the same method. Most of those were relaxed by a learned potential and then loosely by DFT, which in a few left the potential's cell as it was.", "A label such as H1 counts that element's sites, in the structure's order.", "The relaxed crystal is itself among the listed phases, one from the Materials Project.", "Dy is calculated as trivalent, with its 4f electrons held in the core, so their moment and levels are left out. Its PAW file is pslibrary's, regenerated with an added f projector that was set by agreement with VASP.", "Holding 4f in the core leaves false steps in formation energy from one lanthanide to the next. In our tests against measurement, and relative to La₂O₃, the sesquioxides in plain r²SCAN are bound too weakly by 0.4 eV for each Pr, 0.25 for Nd and 0.1 for Sm, and too strongly by up to 0.1 for Tb to Er and 0.2 for Tm. Gd's and Lu's, with 4f in the valence, are 0.15 and 0.2 too weak on that scale. The steps are smaller in alloys. The energy above the hull mostly cancels these steps. A frozen 4f shell overstates the lanthanides' contraction. In our r²SCAN tests against measured cells, insulators' volumes were typically 2% too large with Pr or Nd and 1 to 2% too small with Dy to Tm, against 0.5% too large with Y, La or Lu.", "The gap in r²SCAN is usually too narrow, but the 4f levels that are left out, above all Pr's and Tb's, can really lie inside a wide gap, and make the real one narrower still."], "caution": "Some of these results are doubtful; see the notes after them.", "values": {"formation_energy_eV_per_atom": -2.038, "energy_above_hull_meV_per_atom": 0, "band_gap_eV": 6.47, "gap_is_direct": true, "least_direct_gap_eV": 6.47, "density_g_per_cm3": 3.67, "volume_Å3_per_atom": 12.41, "magnetic_order_without_4f_moments": "none", "dimensions_of_bonding": 3, "is_polar": false, "nearest_neighbours_Å": {"H–O": 0.97, "S–O": 1.46, "Dy–O": 2.29, "K–O": 2.69}, "neighbours": {"K": "9 O at 2.69 to 3.35 Å [2 more O at 3.51 to 3.60 Å]", "Dy": "8 O at 2.29 to 2.48 Å", "H1 and H2": "1 O at 0.97 Å, facing 1 O at 2.10 to 2.15 Å (O–H···O 134 to 142°)", "S1 and S2": "4 O at 1.46 to 1.49 Å", "O1, O2, O3, O4, O6 and O7": "1 S at 1.47 to 1.49 Å, 1 Dy at 2.30 to 2.48 Å and 1 K at 2.83 to 3.11 Å", "O5": "2 H at 0.97 Å (104° apart), 1 Dy at 2.40 Å and 1 K at 2.99 Å", "O8": "1 S at 1.46 Å and 1 K at 2.69 Å", "O9": "1 S at 1.49 Å, 1 Dy at 2.29 Å and 1 K at 3.35 Å"}, "shortest_distances_of_other_pairs_Å": {"K–S": 3.5}, "lowest_mixture_of_other_formulas": [{"formula": "KDy(SO4)2", "space_group": "P-1", "share_of_atoms": 0.5, "formation_energy_eV_per_atom": -2.281, "structure_is_by_analogy": true}, {"formula": "Dy2(SO4)3·8H2O", "space_group": "C2/c", "share_of_atoms": 0.342, "formation_energy_eV_per_atom": -1.6}, {"formula": "K3Dy(SO4)3", "space_group": "Pc", "share_of_atoms": 0.158, "formation_energy_eV_per_atom": -2.198, "structure_is_by_analogy": true}], "energy_above_that_mixture_meV_per_atom": -3}, "structure": {"cell": {"a": 10.093, "b": 8.211, "c": 10.28, "beta": 119.11}, "sites": [["K", "4e", 0.2073, 0.1669, 0.1848], ["Dy", "4e", 0.2543, 0.6413, 0.0403], ["H", "4e", 0.4397, 0.5563, 0.6394], ["H", "4e", 0.3207, 0.5165, 0.4785], ["S", "4e", 0.0529, 0.6347, 0.183], ["S", "4e", 0.4932, 0.2064, 0.5958], ["O", "4e", 0.0619, 0.7594, 0.0821], ["O", "4e", 0.0841, 0.7083, 0.3255], ["O", "4e", 0.1014, 0.0641, 0.3854], ["O", "4e", 0.166, 0.5091, 0.2017], ["O", "4e", 0.3358, 0.5809, 0.564], ["O", "4e", 0.3769, 0.6182, 0.902], ["O", "4e", 0.4002, 0.0918, 0.6291], ["O", "4e", 0.4022, 0.2109, 0.9544], ["O", "4e", 0.445, 0.6738, 0.2801]], "relaxed_in": "r²SCAN", "before_relaxation": {"source": "a calculated one from the Materials Project", "space_group": "P2_1/c", "cell": {"a": 10.068, "b": 8.84, "c": 10.47, "beta": 118.68}, "sites": [["K", "4e", 0.2183, 0.229, 0.209], ["Dy", "4e", 0.2594, 0.6321, 0.0333], ["H", "4e", 0.2421, 0.5578, 0.582], ["H", "4e", 0.2966, 0.5344, 0.4648], ["S", "4e", 0.0512, 0.641, 0.1759], ["S", "4e", 0.4964, 0.2011, 0.6111], ["O", "4e", 0.0579, 0.7405, 0.0618], ["O", "4e", 0.0652, 0.7324, 0.2996], ["O", "4e", 0.0978, 0.0614, 0.3893], ["O", "4e", 0.1776, 0.5308, 0.2182], ["O", "4e", 0.3069, 0.5987, 0.5454], ["O", "4e", 0.3692, 0.623, 0.8869], ["O", "4e", 0.3984, 0.0839, 0.6269], ["O", "4e", 0.4119, 0.2126, 0.9766], ["O", "4e", 0.4486, 0.6969, 0.2604]]}}, "notes_on_the_results": {"notes": ["DFT reaches this structure both by itself and after a learned potential has taken the relaxation's first steps. No distortion of lower symmetry was looked for, except any that an order of spins or orbitals brings, so the crystal may be unstable against one.", "The crystal's relaxation moved far from the starting structure.", "Through its 8 O, Dy shares an edge with 1 S, and corners with 5 S. Through its 4 O, S1 shares an edge with 1 Dy, and corners with 2 Dy. Through its 4 O, S2 shares corners with 3 Dy. That count leaves out K.", "The formation energy is relative to bcc K, hcp Dy (taken without spin, though weak 5d moments would lower that metal by about 20 meV per atom in r²SCAN with 4f frozen), H₂ molecules, orthorhombic S₈ and O₂ molecules.", "Learned potentials relaxed some other structures of this formula and put them higher, and DFT didn't calculate them, so one may still be lower.", "No moments survive from a start with parallel spins.", "The band gap is direct, at Γ."]}, "run_times": {"relaxation_and_ground_state": ["The learned potential PET-OMat, first guess at the structure, which DFT may not use (60 atoms): 30 s on 4 vCPUs (AMD EPYC).", "Our DFT code, r²SCAN single point, 3 runs (60 atoms): from 19 s (16 k-points, spin-polarised) to 28 s (60 k-points) on 16 vCPUs (AMD EPYC), summing to 70 s.", "Our DFT code, r²SCAN relaxation, 3 runs (60 atoms): from 14 s (8 k-points, 2 steps) to 89 s (8 k-points, 18 steps) on 16 vCPUs, summing to 2.4 min.", "Our DFT code, r²SCAN single point with band energies, 2 runs (60 atoms, 16 k-points): 14 s (bands at 7 k-points) and 36 s (bands at 50 k-points) on 16 vCPUs (Intel Xeon).", "Together these used 73 vCPU-minutes."]}}